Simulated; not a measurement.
{"formula": "Ca2AgAuBi2", "space_group": "Pm", "property": "Bader charges", "method": {"name": "r²SCAN+rVV10, with Bader's analysis of the density", "program": "our DFT code", "known_error": "In our tests on over 100 crystals, our DFT code's and VASP's mean charges of an element differed by 0.01 e in the median, and by about 0.3 e at most, in perchlorates, where our DFT code's match a calculation with all the electrons."}, "notes": ["Sites are numbered by element in the order of the structure's list, and are given only where an element's atoms differ by 0.05 e or more.", "A Bader charge is not an oxidation state: in a salt it's usually smaller, and in an alloy it also counts how the atoms share the space.", "Our own script averages the atoms' charges, and gives any maximum of the density on a bond between two like atoms of a non-metal or metalloid to those atoms.", "Electrons between the atoms, as in an electride, count as an atom's unless the density has a maximum there.", "The values leave out spin–orbit coupling."], "caution": "The crystal's structure or ground state is in some doubt; see the notes after the results.", "structure": {"cell": {"a": 8.425, "b": 4.862, "c": 16.125, "beta": 100.03}, "sites": [["Ca", "1a", 0, 0, 0], ["Ca", "1a", 0.2477, 0, 0.7498], ["Ca", "1a", 0.4959, 0, 0.4986], ["Ca", "1a", 0.7493, 0, 0.2499], ["Ca", "1b", 0.0051, 0.5, 0.5028], ["Ca", "1b", 0.2524, 0.5, 0.252], ["Ca", "1b", 0.5013, 0.5, 0.9994], ["Ca", "1b", 0.7543, 0.5, 0.7513], ["Ag", "1a", 0.0636, 0, 0.1881], ["Ag", "1a", 0.563, 0, 0.6878], ["Ag", "1a", 0.8134, 0, 0.4387], ["Ag", "1b", 0.5625, 0.5, 0.1873], ["Au", "1a", 0.3121, 0, 0.9365], ["Au", "1b", 0.0639, 0.5, 0.6892], ["Au", "1b", 0.3121, 0.5, 0.4381], ["Au", "1b", 0.8138, 0.5, 0.9371], ["Bi", "1a", 0.1236, 0, 0.3752], ["Bi", "1a", 0.3753, 0, 0.1254], ["Bi", "1a", 0.6252, 0, 0.8749], ["Bi", "1a", 0.8744, 0, 0.6255], ["Bi", "1b", 0.1264, 0.5, 0.8759], ["Bi", "1b", 0.3775, 0.5, 0.6263], ["Bi", "1b", 0.6273, 0.5, 0.3756], ["Bi", "1b", 0.8762, 0.5, 0.126]], "relaxed_in": "r²SCAN+rVV10", "starting_structure": "a calculated one from the Open Quantum Materials Database"}, "values": {"mean_charges_e": {"Ca": 1.41, "Ag": -0.6, "Au": -1.07, "Bi": -0.57}, "charges_of_unlike_sites_e": {"Bi1": -0.57, "Bi2": -0.7, "Bi3": -0.45, "Bi4": -0.58, "Bi5": -0.31, "Bi6": -0.58, "Bi7": -0.7, "Bi8": -0.7}, "mean_basin_volumes_Å3": {"Ca": 14.5, "Ag": 25.7, "Au": 29.8, "Bi": 39.0}}, "ground_state": {"method": "r²SCAN+rVV10", "program": "our DFT code", "energy_above_hull_meV_per_atom": 18, "magnetic_order": "none"}, "notes_on_the_results": {"notes": ["The remaining notes are on the crystal's structure and ground state.", "The ground state's bands, in r²SCAN+rVV10, touch or overlap only slightly, and that functional can close a real gap.", "Spin–orbit coupling takes the ground state's density of states at the Fermi level from 0.03 to 0.08 per eV per atom."]}, "run_times": {"this_property": ["Our DFT code, r²SCAN+rVV10 single point with Bader charges (24 atoms, 144 k-points): 1.9 min on 16 vCPUs (Intel Xeon)."]}}